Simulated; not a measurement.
{"formula": "IrSe2", "space_group": "Pnma", "property": "relaxed structure and ground state", "method": {"name": "PBE0", "program": "dft", "in_general": "The crystal is relaxed with density functional theory in a plane-wave PAW code, using PBE0, a hybrid functional with a quarter of exact exchange, with spin. DFT starts from a learned potential's guess (PET-MAD or PET-OMat) where that lies near the starting structure, and from the starting structure too where the guess goes far. A few collinear magnetic orders are tried wherever a moment survives, and the relaxation keeps the starting symmetry unless such an order lowers it. All this is at 0 K, for perfectly ordered crystals, without zero-point energy, spin–orbit coupling, a Hubbard U or long-range dispersion forces. Here r²SCAN relaxes each crystal first and searches its magnetic orders. PBE0 then relaxes it again on a coarser k-mesh, and its energy is corrected to the usual mesh by the change that r²SCAN shows between the two. In HSE06, where we tested it, that leaves an error of about 2 meV per atom in an insulator, and up to 20 in a metal. Where both functionals give a crystal no moments and a gap of over 0.15 eV, and r²SCAN shows that the coarser mesh displaces its structure, that is corrected in the same way.", "caveats": ["Here k is in the reciprocal axes of the conventional cell. PBE0 is meant for wide gaps. In our tests, those that it put under 5 eV were 0.5 eV too wide on average, though ZnO's and AgCl's were a little too narrow."]}, "structure": {"cell": {"a": 20.945, "b": 3.754, "c": 5.949}, "sites": [["Ir", "4c", 0.0766, 0.25, 0.0687], ["Ir", "4c", 0.3043, 0.25, 0.0542], ["Se", "4c", 0.1227, 0.25, 0.4509], ["Se", "4c", 0.2632, 0.25, 0.675], ["Se", "4c", 0.36, 0.25, 0.4263], ["Se", "4c", 0.4903, 0.25, 0.7224]], "relaxed_in": "PBE0", "starting_structure": "a measured one from the Crystallography Open Database", "before_relaxation": {"space_group": "Pnma", "cell": {"a": 20.94, "b": 3.74, "c": 5.93}, "sites": [["Ir", "4c", 0.076, 0.25, 0.073], ["Ir", "4c", 0.304, 0.25, 0.058], ["Se", "4c", 0.121, 0.25, 0.455], ["Se", "4c", 0.263, 0.25, 0.676], ["Se", "4c", 0.363, 0.25, 0.426], ["Se", "4c", 0.493, 0.25, 0.73]]}}, "values": {"volume_Å3_per_atom": 19.49, "density_g_per_cm3": 9.95, "formation_energy_eV_per_atom": -0.512, "band_gap_eV": 1.45, "least_direct_gap_eV": 1.84, "magnetic_order": "none"}, "measured": ["Measured at an unlisted temperature: a = 20.940 Å, b = 3.740 Å and c = 5.930 Å (Wyckoff, Crystal Structures, volume 1, 1963; COD 9009096). The relaxed volume is 0.7% larger. In the measured cell, the relaxed fractional coordinates put every atom within 0.08 Å of its measured place."], "notes_on_the_results": {"notes": ["Relaxed IrSe₂: space group Pnma, 24 atoms in the primitive cell, 19.49 Å³ per atom, 9.95 g/cm³", "Neighbours: Ir1 has 6 Se at 2.45 to 2.52 Å [IrSe₆ octahedron, angles 81 to 100°]. Ir2 has 6 Se (1 at 2.41, 2 at 2.46 and 3 at 2.50 Å) [IrSe₆ octahedron, angles 81 to 100°]. Se1 has 3 Ir (1 at 2.47 and 2 at 2.50 Å). Se2 has 3 Ir (1 at 2.41 and 2 at 2.46 Å) and 1 Se at 2.51 Å. Se3 has 3 Ir (2 at 2.45 and 1 at 2.50 Å) and 1 Se at 2.51 Å. Se4 has 3 Ir (1 at 2.50 and 2 at 2.52 Å). The shortest Ir–Ir distance is 3.75 Å.", "Formation energy: −0.512 eV per atom, from fcc Ir (space group Fm-3m) and trigonal Se (space group P3_121).", "Magnetism: no moments. No lower state with moments came from a search in r²SCAN, or from a start with high spins in PBE0.", "r²SCAN had relaxed the crystal to 19.82 Å³ per atom.", "Band gap (PBE0): 1.45 eV, indirect, from a point near k = (0, 0.14, 0) to the zone-boundary point k = (0, 0.5, 0.5). The least direct gap is 1.84 eV, at a point near k = (0, 0, 0.1). On this structure r²SCAN's gap is 0.31 eV, and its least direct gap is 0.77 eV. Here k is in the reciprocal axes of the conventional cell. PBE0 is meant for wide gaps. In our tests, those that it put under 5 eV were 0.5 eV too wide on average, though ZnO's and AgCl's were a little too narrow."]}, "run_times": {"this_calculation": ["r²SCAN single point, 4 runs (24 atoms): from 14 s (18 k-points) to 32 s (30 k-points, spin-polarised, light settings) on 4 vCPUs (AMD EPYC), summing to 95 s.", "r²SCAN single point, 3 runs (24 atoms): from 11 s (80 k-points) to 20 s (128 k-points) on 16 vCPUs (AMD EPYC), summing to 44 s.", "r²SCAN relaxation (24 atoms, 40 k-points, 8 steps): 36 s on 16 vCPUs (AMD EPYC).", "PBE0 single point (24 atoms, 18 k-points): 42 s on 16 vCPUs (AMD EPYC).", "PBE0 single point, 2 runs (24 atoms): 54 s (18 k-points, spin-polarised) and 3.4 min (42 k-points) on 32 vCPUs.", "PBE0 single point (24 atoms, 18 k-points): 2.6 min on 16 vCPUs (AMD EPYC).", "PBE0 single point (24 atoms, 18 k-points, spin-polarised): 7.9 min on 32 vCPUs (AMD EPYC).", "PBEsol+U single point (24 atoms, 8 k-points, spin-polarised): 17 s on 4 vCPUs (AMD EPYC).", "PBE0 relaxation (24 atoms, 18 k-points, 6 steps): 2.0 min on 16 vCPUs (AMD EPYC).", "r²SCAN single point with band energies, 3 runs (24 atoms, 48 k-points): from 10 s (bands at 25 k-points) to 20 s (bands at 82 k-points) on 16 vCPUs (AMD EPYC), summing to 45 s.", "PBE0 single point with band energies (24 atoms, 42 k-points, bands at 7 k-points): 94 s on 32 vCPUs (AMD EPYC).", "Together these used 9.4 vCPU-hours."]}}